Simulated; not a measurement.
{"formula": "Ca3Al2O6", "space_group": "I4/mmm", "property": "point defect", "of": {"defect": "Ca vacancy", "site": ["Ca", "4e", 0, 0, 0.1829]}, "method": {"name": "HSE06 supercell at one k-point, with the atoms held where r²SCAN left them after a search in PBEsol, and corrected for its size", "program": "VASP 6.6.1, with our DFT code for the band gap and the permittivities, and pydefect 0.10.1 for the correction", "known_error": "This sort of defect wasn't checked systematically, but donors' levels deeper than 0.1 eV were 0.3 eV from measured ones on average, and anion vacancies' 0.5 eV; it binds localised holes less deeply than our study in r²SCAN, by up to 2 eV in the widest gaps."}, "notes": ["The remaining notes are on the crystal's structure and ground state.", "The gap in r²SCAN is typically 20 to 30% too narrow, by our tests."], "caution": "Some of these results are doubtful; see the notes after them.", "structure": {"cell": {"a": 3.655, "c": 18.892}, "sites": [["Ca", "2a", 0, 0, 0], ["Ca", "4e", 0, 0, 0.1829], ["Al", "4e", 0, 0, 0.3975], ["O", "4e", 0, 0, 0.3031], ["O", "8g", 0, 0.5, 0.0832]], "relaxed_in": "r²SCAN", "starting_structure": "a calculated one from the Open Quantum Materials Database"}, "values": {"host_band_gap_eV": 4.21, "stable_charges": null, "transition_levels": [{"charges": "0/-1", "above_valence_band_eV": null, "below_conduction_band_eV": null}, {"charges": "-1/-2", "above_valence_band_eV": null, "below_conduction_band_eV": null}]}, "ground_state": {"method": "r²SCAN", "program": "our DFT code", "energy_above_hull_meV_per_atom": 42, "magnetic_order": "none"}, "notes_on_the_results": {"notes": ["Charges from +2 to −2 were calculated, in a supercell of 99 atoms whose images lie 11.0 Å apart. There, at one mean-value k-point, away from Γ, VASP relaxed 31 defect structures with PBEsol, and then, with r²SCAN, the best at each charge that the defect held. A relaxation stops, often at its first step in the second functional, once it is predicted to gain under 4 meV more in the first or 8 meV in the second, and that gain is counted. One that runs out of steps may have up to 50 meV left. The size correction (after Kumagai and Oba) uses a static permittivity of 12.1 to 17.3 by axis. Of two sites it is on the one that is lowest at a charge of −2, by 0.68 eV in PBEsol. Its other charges were started only there, and on another site its levels may differ.", "VASP then ran HSE06 on two of the defect's structures and on the perfect cell, with the atoms held. Those are the states that were stable in r²SCAN or might become so, and the hybrid hasn't tested any other charge. The valence-band top is the perfect cell's highest level, moved by r²SCAN's step from its k-point to the true top, and the gap of 4.2 eV is HSE06's by our DFT code.", "As the Fermi level rises through the gap, the defect's charge seems to go from 0 to −1, then −2. (0/−1) isn't settled: at a charge of 0, a further hole may well be held like the one before it, but this method can't show by how much. (−1/−2) isn't settled: at a charge of −1, the study in r²SCAN, with self-interaction taken out, traps its hole, and the hybrid binds it less than that study does, and by under 0.6 eV if at all, on a structure from that study. It isn't known whether the defect can turn positive.", "Counting from the valence-band top, the study from r²SCAN's energies, in the same gap, has (0/−1) not settled; (−1/−2) at 0.84 eV. That study's energy at a charge of −1 isn't plain r²SCAN's, whose self-interaction tends to spread a carrier. The trapped hole's energy is taken from its orbital, as calculated in the same structure without that carrier.", "At a charge of −2, its 9 nearest O (at first 2.27 to 2.62 Å away) move about 0.15 Å outwards.", "With self-interaction taken out, the study in r²SCAN traps a hole 0.84 eV from the valence-band top, at a charge of −1. Methods can differ by half an eV or more on such a carrier, even on one structure.", "At a charge of +2 at least one starting structure didn't settle, or rearranged the whole cell, and is left out. At a charge of 0 or above, the vacancy's holes can bond the anions around it in many ways. So further starting structures brought those anions together, or moved one towards the empty site. The most promising new structures, if any, were also relaxed in r²SCAN, and count where it finds them clearly lower. A still lower one isn't ruled out.", "These further numbers aren't settled. A state at a charge of −1 isn't counted, since a carrier is bound less than in r²SCAN with its self-interaction taken out. If it is counted, then by HSE06's own states, at −1 and −2, (−1/−2) lies 0.29 eV above the valence-band top. The energy of so spread a hole depends on the cell. At its one k-point, the perfect crystal's highest filled level lies 0.24 eV below the valence-band top, and the hole gains up to 0.12 eV by exchange with itself.", "HSE06 often makes so wide a gap too narrow, by a few tenths of an eV or, in the widest, by over 2 eV, so levels may lie further from one edge or both than is given, and one just inside the true gap may be missed."]}, "run_times": {"this_property": ["Our DFT code, r²SCAN single point (11 atoms, 100 k-points): 6 s on 4 vCPUs (Intel Xeon Platinum 8488C).", "Our DFT code, HSE06 single point with band energies (11 atoms, 49 k-points, bands at 1 k-point): 10 s on 16 vCPUs (AMD EPYC).", "Our DFT code, r²SCAN single point with band energies (11 atoms, 144 k-points, bands at 4 k-points): 5 s on 4 vCPUs (Intel Xeon 6975P-C).", "Our DFT code, r²SCAN DFPT Γ-point phonons, permittivity and Born charges with their ground state (11 atoms, 100 k-points, further k-points of its own for the field's response): 15 s on 16 vCPUs (AMD EPYC).", "pydefect, finite-size charge corrections, 31 runs: 2 to 5 s each on 4 vCPUs, summing to 82 s.", "Its runs, timed or not, include those on the perfect crystal, and the semilocal search for the defect's structures."]}}